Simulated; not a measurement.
{"formula": "Zr2RhAs", "space_group": "P2_1/m", "property": "Bader charges", "method": {"name": "r²SCAN, with Bader's analysis of the density", "program": "our DFT code", "known_error": "In our tests on over 100 crystals, our DFT code's and VASP's mean charges of an element differed by 0.01 e in the median, and by about 0.3 e at most, in perchlorates, where our DFT code's match a calculation with all the electrons."}, "notes": ["Sites are numbered by element in the order of the structure's list, and are given only where an element's atoms differ by 0.05 e or more.", "A Bader charge is not an oxidation state: in a salt it's usually smaller, and in an alloy it also counts how the atoms share the space.", "Our own script averages the atoms' charges, and gives any maximum of the density on a bond between two like atoms of a non-metal or metalloid to those atoms.", "Electrons between the atoms, as in an electride, count as an atom's unless the density has a maximum there."], "structure": {"cell": {"a": 5.432, "b": 3.87, "c": 7.664, "beta": 110.6}, "sites": [["Zr", "2e", 0.2, 0.25, 0.4185], ["Zr", "2e", 0.7303, 0.25, 0.9368], ["Rh", "2e", 0.1313, 0.25, 0.7987], ["As", "2e", 0.6224, 0.25, 0.2986]], "relaxed_in": "r²SCAN", "starting_structure": "a calculated one from the Alexandria database"}, "values": {"mean_charges_e": {"Zr": 1.59, "Rh": -1.75, "As": -1.43}, "charges_of_unlike_sites_e": {"Zr1": 1.56, "Zr2": 1.62}, "mean_basin_volumes_Å3": {"Zr": 14.6, "Rh": 23.3, "As": 22.9}}, "ground_state": {"method": "r²SCAN", "program": "our DFT code", "energy_above_hull_meV_per_atom": 65, "magnetic_order": "none"}, "run_times": {"this_property": ["Our DFT code, r²SCAN single point with Bader charges (8 atoms, 630 k-points): 16 s on 16 vCPUs (AMD EPYC)."]}}